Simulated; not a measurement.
{"formula": "ZnNiPdO4", "space_group": "Imma", "property": "magnetic ground state among collinear orders", "method": {"name": "r²SCAN+U (U = 2.4 eV on Ni)", "program": "dft", "known_error": "On oxides and halides with a U in our tests, it told rightly whether a magnet has a net moment or is an antiferromagnet in 158 of 184, missed measured ordered moments by 0.3 μB on average, and gave an order to 10 of 11 that really have none. Its competing phases and elements may have used any of our builds. Put on one zero, their energies agreed within 0.13 meV per atom in nine of ten, but about one magnetic run in fifty ended in another state."}, "notes": ["The moments are spins alone, and a site's is that within a sphere whose radius is about 0.4 of its atom's shortest bond.", "A label such as O1 counts that element's sites, in the structure's order.", "In our tests on oxides of divalent Mn or Ni, the gap in r²SCAN with a U was mostly too narrow, by up to 1.8 eV."], "caution": "Some of these results are doubtful; see the notes after them.", "structure": {"cell": {"a": 5.866, "b": 6.037, "c": 8.52}, "sites": [["Zn", "4e", 0, 0.25, 0.6442], ["Ni", "4c", 0.25, 0.25, 0.25], ["Pd", "4a", 0, 0, 0], ["O", "8h", 0, 0.0194, 0.2348], ["O", "8i", 0.2287, 0.25, 0.0036]], "relaxed_in": "r²SCAN+U (U = 2.4 eV on Ni)", "starting_structure": "a calculated one from the Alexandria database"}, "values": {"magnetic_order": "antiferromagnetic", "kind_of_order_is_decided_in_this_method": true, "net_moment_μB_per_formula_unit": 0.0, "site_moments_μB": {"Ni": [1.68, -1.68], "O1": [0.09, -0.09], "O2": [0.04, -0.04]}, "list_of_orders": [{"order": "the ground state's order (spins opposed in none of the Ni–Ni pairs at 2.93 Å, all at 5.22 Å, all at 5.99 Å and none at 6.04 Å)", "energy_meV_per_magnetic_atom": -4.5}, {"order": "spins opposed in none of the Ni–Ni pairs at 2.93 Å, half at 5.22 Å, half at 5.99 Å and all at 6.04 Å", "energy_meV_per_magnetic_atom": -3.9}, {"order": "spins opposed in half of the Ni–Ni pairs at 2.93 Å, half at 5.22 Å, half at 5.99 Å and all at 6.04 Å", "energy_meV_per_magnetic_atom": -3.7}, {"order": "spins opposed in half of the Ni–Ni pairs at 2.93 Å, half at 5.22 Å, half at 5.99 Å and none at 6.04 Å", "energy_meV_per_magnetic_atom": -2.0}, {"order": "parallel spins", "energy_meV_per_magnetic_atom": 0}, {"order": "spins opposed in all of the Ni–Ni pairs at 2.93 Å, none at 5.22 Å, all at 5.99 Å and none at 6.04 Å", "energy_meV_per_magnetic_atom": 0.4}]}, "ground_state": {"method": "r²SCAN+U", "program": "dft", "energy_above_hull_meV_per_atom": 0}, "notes_on_the_results": {"notes": ["By their coarse meshes of k-points, the list's energies can be several meV off.", "Spins are parallel out to 2.93 Å, and opposed in all of the Ni–Ni pairs at 5.22 Å and in none at 5.87 Å. The spins form alternating (001) layers, 4.3 Å apart.", "This is the lowest state found from 13 collinear starts. The list's distances and energies, per Ni, are from rougher runs with fewer k-points, on the structure relaxed from parallel spins. With the full k-points, and relaxed only where that promised a gain, this state lies 4.5 meV per Ni below parallel spins. Relaxing this order promised next to no gain, so its structure is the one to which the parallel start relaxed. The list leaves out further states, from +5.2 up.", "The electrons with a U may settle in several states, and this is the lowest that a search found in this cell."]}}